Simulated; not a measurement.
{"formula": "Ba2WO3F4", "space_group": "Cc", "property": "barrier to an ion's migration", "of": {"ion": "Ba", "charge": 2, "mechanism": "interstitial", "path": "the easiest that leads in all three directions"}, "method": {"name": "r²SCAN in a supercell, on paths from nudged elastic bands in the learned potential PET-MAD", "program": "The DFT code, with UPET 0.3.1 and ASE 3.30 for the paths", "known_error": "For insulators' own interstitials we have compared only four barriers with measurements, and plain r²SCAN was 0.2 to 0.4 eV too low for F in three fluorites, and 0.06 for Ag in AgBr; the highest of those barriers is about 1.0 eV."}, "notes": ["The barrier is the least energy, above the lowest form of one isolated interstitial, at which the hops that were found join into one network in three directions. The energy to make the interstitial, its binding to other defects, and zero-point motion are left out.", "The supercell has 60 atoms and repeats every 9.3 Å, with the crystal's lattice held. The interstitial is made by adding Ba²⁺, against a uniform background charge, so no polaron goes with it.", "The potential's own figures, the hops' lengths and the size corrections come from structures that the learned potential PET-MAD relaxed and DFT didn't. The potential was trained on r²SCAN, and has no notion of charge.", "Each energy has its own size correction, for the strain between the defect and its periodic copies, which the potential finds in a cell of 300 atoms. By a sum over point charges, the charge's interaction with its copies makes the barrier too high by about 0.8 eV divided by the static permittivity, which wasn't calculated.", "The limiting hop is that of DFT's path, and needn't be the one that sets the potential's own barrier.", "The search follows a limited number of forms and hops, and can miss a lower path.", "Fixed settings of the search for hops, unless a run says otherwise: BFGS relaxes the defect's forms to 0.015 eV/Å or for 150 steps, whichever comes first. Each hop is first relaxed halfway along, in up to 5 of the roomiest ways past the atoms in between. Only hops that may bear on a barrier, and a few more, get a band, by one of those ways. Another way gets one only if its middle lies below that band's top, so a lower way can be missed. A band starts with 5 to 9 images between its ends, and has springs of 1 eV/Å² and the improved tangent. FIRE moves it to 0.3 eV/Å or for 25 steps, and then, with its top image climbing and looser limits for the others, to 0.04 eV/Å or for 80 steps. A band that passes a resting place is split there. A top image that hasn't settled is then moved on its own, by BFGS. A hop is given up if its ends relax to other places, if over 0.12 eV/Å is left on its top image, or if an atom jumps over 2.2 Å between images. In a larger cell BFGS relaxes each form and saddle to 0.01 eV/Å or for 110 steps, with a saddle kept from moving along its unstable mode, or along its band if none is found. It counts as lost there if its fastest atom's distance to one of its 4 nearest neighbours changes by over 0.3 Å. Any band still running 120 minutes into the search is stopped, and so is any relaxation at 180 minutes.", "Fixed settings of the denser bands in PET-MAD: up to 12 hops that still have no saddle, and may decide the easiest path or the barrier that was asked for, get such bands from two starts, and keep the lower. Those have 7 to 35 images between their ends, whatever number the run has set, and springs of 5 eV/Å². FIRE moves them whole for up to 250 steps, and only then do their top images climb, by BFGS. They are given up 220 minutes into the search, and in this potential the search's other two limits on time are 180 minutes longer than usual.", "Fixed settings of DFT's correction of a hop: it takes up to 10 quasi-Newton steps, which start from the potential's force constants and move no atom over 0.2 Å. They end once the next is predicted to change the energy by under 0.02 eV, or 0.06 after the last that is allowed, and that change is added. A saddle whose first forces reach 0.15 eV/Å (rms) is also tested by a step off it, if any step is left.", "The values leave out spin–orbit coupling.", "The remaining notes are on the crystal's structure and ground state.", "In a wide-gap oxide of Ti, V, Nb, Ta, Mo or W, the gap in r²SCAN is typically 0 to 15% below the measured edge of absorption, by our tests.", "With spin–orbit coupling a gap in r²SCAN is usually too narrow, so it needn't be nearer the real one than the gap without."], "structure": {"cell": {"a": 11.481, "b": 9.438, "c": 7.186, "beta": 126.06}, "sites": [["Ba", "4a", 0, 0.1181, 0], ["Ba", "4a", 0.2076, 0.3246, 0.6716], ["W", "4a", 0.3827, 0.031, 0.5483], ["O", "4a", 0.0583, 0.4077, 0.1783], ["O", "4a", 0.2833, 0.1835, 0.3929], ["O", "4a", 0.3674, 0.0607, 0.7919], ["F", "4a", 0.0022, 0.1507, 0.3785], ["F", "4a", 0.1886, 0.0834, 0.893], ["F", "4a", 0.32, 0.4628, 0.0567], ["F", "4a", 0.4619, 0.1664, 0.1905]], "relaxed_in": "r²SCAN", "starting_structure": "a calculated one from the Materials Project"}, "values": {"barrier_in_all_three_directions_eV": 1.23, "hops_calculated_in_DFT": [{"between": "two like interstitial sites", "atoms_move_by_Å": [3.46, 2.71], "saddle_above_the_lowest_form_eV": 1.19}, {"between": "two like interstitial sites", "atoms_move_by_Å": [3.21, 2.81], "saddle_above_the_lowest_form_eV": 1.23}], "neighbours_of_the_ion_that_moves_farthest": {"at_the_limiting_saddle": "3 F at 2.36 to 2.66 Å and 2 O at 2.46 to 2.49 Å", "nearest_other_atom_there": "F at 2.84 Å", "nearest_F_there_had_they_not_moved": "1.56 to 3.06 Å", "nearest_F_when_it_is_on_its_lattice_site": "7 at 2.69 to 3.01 Å"}, "size_correction_in_the_barrier_eV": -0.12, "by_the_learned_potential_alone": {"barrier_in_all_three_directions_eV": 1.16, "energies_along_the_limiting_hop_without_size_correction_eV": [0.0, 0.42, 0.8, 1.07, 1.25, 0.56, 0.01], "limiting_hop_bows_by_Å": 0.4}}, "ground_state": {"method": "r²SCAN", "program": "dft", "energy_above_hull_meV_per_atom": 0, "magnetic_order": "none"}, "notes_on_the_results": {"notes": ["As the potential relaxes it, without DFT, the interstitial is at (0.19, 0.32, 0.03), with 4 F at 2.36 to 2.72 Å and 3 O at 2.49 to 2.86 Å.", "On the potential's interstitial and saddle, r²SCAN found forces of 0.35 eV/Å (rms). Relaxing them in r²SCAN moved atoms by up to 0.08 Å. That took 1 step for the interstitial and 1 step for the saddle.", "Of 8 candidate hops, the potential has a finished band for 5. With no correction for the cell's size, it has the limiting hop's top at 1.25 eV. The lowest hop that this calculation left to the potential is one in which 2 atoms move together, by 5.17 and 2.81 Å, with its top at 2.51 eV. Those with no finished band include one in which 2 atoms move, by 4.48 and 2.71 Å, whose roughly relaxed middle lies at 1.74 eV.", "The easiest path, which crosses the crystal along c, takes 1.19 eV, by a calculation that rests partly on structures which only the potential relaxed.", "In the supercell the potential has 1.25 eV for the saddle that limits its own easiest path, and on the same structures, with no atom moved, a second potential, PET-OMat, has 1.35 eV."]}, "run_times": {"this_property": ["The learned potential PET-MAD, relaxations and nudged elastic bands for an interstitial's hops, then single points of the smaller cell in PET-OMat (61 atoms, at least 5 paths, minima and saddles relaxed again with 301 atoms): 56 min on 16 vCPUs (AMD EPYC).", "The learned potential PET-MAD, finite-difference Hessian to precondition DFT's steps, 3 runs (61 atoms): 25 to 47 s each on 4 vCPUs, summing to 99 s.", "r²SCAN single point, 9 runs (61 atoms, 1 k-point, charged cell): 14 to 33 s each on 4 vCPUs, summing to 3.7 min.", "Together these used 15 vCPU-hours."]}}